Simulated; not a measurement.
{"property": "XPS core-level shifts at a defect", "host": "wurtzite GaN", "formula": "GaN", "space_group": "P6_3mc", "defect": "an interstitial Rh", "symbol": "Rh_i(-1)", "charge": -1, "series": ["Core-level shifts of the host's atoms around an interstitial guest in wurtzite GaN"], "method": "Every value is calculated by DFT, and not measured, in the plane-wave PAW program VASP 6.6.1. The cell has 156 sites, on a lattice from r²SCAN in our DFT code, with one mean-value k-point, a cutoff of 410 eV, a finer grid for the density than usual and the PAW files Ga_d_GW, N and Rh_pv. The start is the lowest state of this charge in an earlier search of many sites, shapes and spins, in r²SCAN and HSE06. Its relaxation is in the meta-GGA r²SCAN, as a closed shell. That state's bonds, charges and core levels are used to choose at most three atoms, within 5.5 Å of the defect. On that structure, r²SCAN, the screened hybrid HSE06 and the GGA PBEsol give each one's binding energy as the difference of two total energies (ΔSCF), without and with a whole core hole. Its electron leaves the cell, the valence electrons relax, and the atoms and the other core electrons are held. The hole has no spin, and there is no spin–orbit coupling. Such an energy holds a constant of the PAW file, so only its shift is given, from a reference in the same supercell. Our own code aligns each cell with the perfect one by its far atoms' core levels, and takes out the potential of a charged defect's images, as Kumagai and Oba's point charges (Phys. Rev. B 89, 195205) in the crystal's calculated static permittivity. Bader charges are from critic2, with the smooth valence density summed in the whole density's basins, so they can differ from all-electron ones. The warm-ups start from neutral atoms' density, which in a charged cell draws a harmless warning from VASP's mixer (BRMIX).", "definitions": "A positive shift is to a higher binding energy. It's that between two peaks of one sample, with one Fermi level, in the limit of few defects. A defect that moves the Fermi level also moves all the peaks together, which isn't counted. A charged defect's own potential is counted, with no screening by free carriers or by a nearby defect of the other sign. The initial-state part is from the Kohn–Sham core level in the ground state, and the screening part is the rest, which is negative where the electrons screen the hole better than at the reference. The final state is the one that an SCF with a closed shell reached, and there are no satellites, widths or intensities. Few atoms lie beside a dilute defect, so a shift doesn't show that its peak could be seen. A small v is a vacancy.", "lab_check": "This method missed its lab check, whose mark was a mean miss of 25%. On 36 shifts of a host's atom with one or two known bonds changed, r²SCAN's mean miss was 0.63 eV, or 56% of the measured shifts' mean size (59% in HSE06 and 52% in PBEsol). Of the 34 that were measured at 0.3 eV or more, it gave 33 the right sign and 1 almost no shift, but it gave the smaller shift of Si–H in silicon the wrong sign. All are lines of O, C, Si, Ge or As, so no metal's line was checked, and none was measured at a lone defect in a bulk crystal. They are of the same bond at a surface, at an interface or in a film, where its strain, screening and charge differ. Our shift was too large in 13 of the 14 where our defect was charged (mostly O–H), and too small in 15 of the 22 where it was neutral. On 6 shifts between two forms of a guest, mostly in heavily doped or implanted samples, r²SCAN's mean miss was 2.55 eV (89%), with every sign right. Most of that miss is from two shifts in SiO₂ between forms of opposite charge, which it made about 2.5 times too large.", "known_error": "In our tests in r²SCAN, a cell about twice as large moved 35 shifts at 16 charged defects by a mean 0.02 eV (1.5% of their mean size) and at most 0.08, and 12 shifts at 6 neutral ones by a mean 0.04 eV (6%) and at most 0.15, at a deep defect in silicon. A cutoff of 600 eV with harder PAW files for the light elements moved 20 shifts by a mean 0.01 eV (0.7%). Like atoms' core levels in the perfect cells differ by up to 0.04 eV, and mostly by under 0.01, so a shift of under 0.1 eV means little. Searching 47 defects again, with three times the random moves, found a state that was over 0.1 eV lower at 5 of their 154 stable charges (3%), all in oxides.", "notes": ["Rh's own line isn't given, as this defect is the reference for Rh's other forms in this crystal."], "lines": [{"line": "Ga 2p", "atom": "Ga4", "which": "the Ga whose bonds the defect changes most, or one of several such, which is on or near a site of its own, 2.2 Å from the nearest part of the defect", "neighbours_in_r²SCAN": "2 N at 1.87 to 1.91 Å and 1 Rh at 2.16 Å", "Bader_charge_in_r²SCAN_e": 1.2, "against": "the line of Ga in the perfect crystal", "shift_eV": {"r²SCAN": -0.53, "HSE06": -0.54, "PBEsol": -0.5}, "agreement_between_methods": "The three methods agree on the sign. They span 0.04 eV, or 8% of their mean size.", "parts_in_r²SCAN_eV": {"initial_state": -0.12, "screening": -0.41}, "alignment_and_images_included_in_r²SCAN_eV": -0.2, "reference_sites_in_r²SCAN": [{"neighbours": "4 N at 1.95 Å", "Bader_charge_e": 1.61}]}, {"line": "N 1s", "atom": "N2", "which": "the N whose bonds the defect changes most, or one of several such, which is on or near a site of its own, 2.1 Å from the nearest part of the defect", "neighbours_in_r²SCAN": "3 Ga at 1.85 to 1.95 Å and 1 Rh at 2.08 Å", "Bader_charge_in_r²SCAN_e": -1.51, "against": "the line of N in the perfect crystal", "shift_eV": {"r²SCAN": -1.46, "HSE06": -1.47, "PBEsol": -1.34}, "agreement_between_methods": "The three methods agree on the sign. They span 0.13 eV, or 9% of their mean size.", "parts_in_r²SCAN_eV": {"initial_state": -1.2, "screening": -0.26}, "alignment_and_images_included_in_r²SCAN_eV": -0.2, "reference_sites_in_r²SCAN": [{"neighbours": "4 Ga at 1.95 Å", "Bader_charge_e": -1.61}]}, {"line": "Ga 2p", "atom": "Ga8", "which": "of the Ga at and around the defect, the one with the largest initial-state shift, which is on or near a site of its own, 2.5 Å from the nearest part of the defect", "neighbours_in_r²SCAN": "4 N at 1.93 to 2.01 Å and 1 Rh at 2.49 Å", "Bader_charge_in_r²SCAN_e": 1.59, "against": "the line of Ga in the perfect crystal", "shift_eV": {"r²SCAN": -0.84, "HSE06": -0.84, "PBEsol": -0.82}, "agreement_between_methods": "The three methods agree on the sign. They span 0.02 eV, or 2% of their mean size.", "parts_in_r²SCAN_eV": {"initial_state": -0.7, "screening": -0.14}, "alignment_and_images_included_in_r²SCAN_eV": -0.2, "reference_sites_in_r²SCAN": [{"neighbours": "4 N at 1.95 Å", "Bader_charge_e": 1.61}]}], "structure_in_r²SCAN": {"shape": "One Rh lies between the sites, with 3 N at 2.08 to 2.43 Å and 5 Ga at 2.16 to 2.50 Å. Of the host's other atoms, these have drawn apart: N–Ga from 1.95 to 2.80 Å and Ga–N from 1.95 to 2.86 Å.", "largest_force_eV_per_Å": 0.02, "triplet_above_the_closed_shell_at_this_structure_and_k_point_eV": 1.69, "nearest_and_most_shifted_atoms": {"columns": "atom, x, y and z (Å from the defect's middle), Bader charge (e), and initial-state shift (eV; Ga 2p and N 1s) from its own site in the perfect crystal, or for one of the defect's own atoms from its reference", "rows": ["Rh1 0.000 0.000 0.000 -0.35 –", "N2 0.825 -1.905 0.006 -1.51 -1.20", "N3 -1.260 1.658 0.024 -1.52 -1.14", "Ga4 -1.651 -0.925 1.045 +1.20 -0.12", "Ga5 0.429 2.182 0.853 +1.57 -0.60", "Ga6 2.109 -0.709 0.851 +1.57 -0.61", "N7 2.097 1.217 0.128 -1.59 -0.54", "Ga8 0.391 -1.621 -1.850 +1.59 -0.70", "Ga9 -1.221 1.172 -1.841 +1.59 -0.69", "Ga10 1.957 1.143 -1.811 +1.61 -0.47", "N11 -1.276 -0.718 -2.505 -1.58 -0.53", "N12 1.993 -0.685 -2.499 -1.61 -0.55", "N13 0.391 2.089 -2.492 -1.61 -0.54", "N14 -1.351 -0.759 2.921 -1.60 -0.20", "N15 1.971 -0.703 2.795 -1.61 -0.26", "N16 0.360 2.075 2.796 -1.61 -0.26", "Ga17 0.391 -3.518 0.796 +1.60 -0.61", "Ga18 -2.873 2.116 0.803 +1.60 -0.59"]}, "primitive_cell_Å": ["3.1839 0.0000 0.0000", "-1.5920 2.7574 0.0000", "0.0000 0.0000 5.1846"], "supercell_matrix": [[3, -1, 1], [-2, -3, 2], [1, -2, -2]], "nearest_image_Å": 12.6}, "run_times": ["r²SCAN relaxation in VASP, with core levels and a triplet's single point (157 atoms): 1,436 s on 16 vCPUs (AMD EPYC).", "r²SCAN relaxation of the perfect cell in VASP, with core levels (156 atoms): 701 s on 16 vCPUs (AMD EPYC).", "r²SCAN single point in VASP, and its Bader charges in critic2, 2 runs (156 to 157 atoms): 605 to 702 s each on 16 vCPUs (AMD EPYC).", "r²SCAN single points without a core hole and with each, in VASP, from a semilocal warm-up, 3 runs (156 to 157 atoms): 970 to 1,770 s each on 16 vCPUs (AMD EPYC).", "HSE06 single point without a core hole, in VASP, from a semilocal warm-up, 2 runs (156 to 157 atoms): 2,032 to 3,015 s each on 16 vCPUs (AMD EPYC).", "HSE06 single point with a core hole, in VASP, from a semilocal warm-up, 5 runs (156 to 157 atoms): 1,786 to 3,272 s each on 16 vCPUs (AMD EPYC, Intel Xeon).", "PBEsol single points without a core hole and with each, in VASP, from a semilocal warm-up, 3 runs (156 to 157 atoms): 486 to 1,087 s each on 16 vCPUs (AMD EPYC, Intel Xeon).", "PBEsol single point without a core hole, in VASP, from a semilocal warm-up (156 atoms): 181 s on 16 vCPUs (Intel Xeon)."]}